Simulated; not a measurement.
{"formula": "Mg2In3Bi2", "space_group": "C2/m", "property": "plasma frequency and Fermi velocity", "method": {"name": "r²SCAN+rVV10", "program": "The DFT code and BoltzTraP2 26.3.1", "known_error": "In our tests on 28 metals, its plasma frequencies missed the measured ones by 13% in the median and were mostly too high, most of all in the magnets Fe and FeSn, at 1.7 and 2.6 times the measured."}, "notes": ["BoltzTraP2 interpolated the bands from 2248 irreducible k-points. The sums over the Fermi surface are at 300 K, without spin–orbit coupling. The plasma frequency is Drude's, unscreened. All electrons are taken to have one mean free path λ, which isn't calculated. Correlations that make electrons heavier are left out."], "structure": {"cell": {"a": 12.187, "b": 4.465, "c": 6.993, "beta": 99.66}, "sites": [["Mg", "4i", 0.1385, 0, 0.4177], ["In", "2a", 0, 0, 0], ["In", "4i", 0.3107, 0, 0.8496], ["Bi", "4i", 0.387, 0, 0.3002]], "relaxed_in": "r²SCAN+rVV10", "starting_structure": "a calculated one from the Alexandria database"}, "values": {"plasma_frequency_eV": 4.8, "rms_fermi_velocity_1e5_m_per_s": 8.22, "resistivity_times_mean_free_path_1e-16_ohm_m2": 19.1, "lowest_plasma_frequency_eV": 4.08, "highest_plasma_frequency_eV": 5.16, "resistivity_times_mean_free_path_along_best_axis_1e-16_ohm_m2": 16.5, "resistivity_times_mean_free_path_along_worst_axis_1e-16_ohm_m2": 23.5}, "ground_state": {"method": "r²SCAN+rVV10", "program": "dft", "energy_above_hull_meV_per_atom": 115, "magnetic_order": "none"}, "notes_on_the_results": {"notes": ["The plasma frequency is 5.16 eV at 8° from [101], 5.07 along b and 4.08 at 22° from [10−1], with a root mean square of 4.80. On their own k-mesh, these sums have 0.35 states per eV and atom at the Fermi level.", "The resistivity times λ is 16.5 × 10⁻¹⁶ Ω m² at 13° from [101], 18.5 along b and 23.5 at 18° from [10−1], with a harmonic mean of 19.1."]}, "run_times": {"this_property": ["r²SCAN+rVV10 single point with band energies, 7 runs (7 atoms, 288 k-points): from 7 s (bands at 121 k-points) to 33 s (bands at 2,248 k-points) on 16 vCPUs (AMD EPYC), summing to 1.9 min.", "BoltzTraP2, band interpolation and Boltzmann transport, 4 runs (7 atoms, 5 bands): from 10 s (353 irreducible k-points) to 34 s (2,248 irreducible k-points) on 4 vCPUs (AMD EPYC), summing to 72 s.", "Together these used 35 vCPU-minutes."]}}